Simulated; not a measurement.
{"formula": "Y3Ru4Ge13", "space_group": "Pm-3n", "property": "relaxed structure and formation energy", "method": {"name": "r²SCAN", "program": "dft", "known_error": "On alloys and other crystals with few anions or none in our tests, it missed measured formation enthalpies by 0.05 eV per atom and volumes by 1.5% on average. Its competing phases and elements may have used any of our builds. Put on one zero, their energies agreed within 0.13 meV per atom in nine of ten, but about one magnetic run in fifty ended in another state."}, "notes": ["A learned potential took the relaxation's first steps, and DFT finished it. No distortion of lower symmetry was looked for, except any that an order of spins or orbitals brings, so the crystal may be unstable against one.", "The hull is built from a list of measured and predicted phases of these elements, in the same method. Most of those were relaxed by a learned potential and then loosely by DFT, which in a few left the potential's cell as it was.", "In our tests the cohesive energies of 22 transition metals missed by 0.4 eV per atom on average, and a compound carries its elements' errors in proportion.", "The states at the Fermi level are averaged over about 0.1 eV.", "A label such as Ge1 counts that element's sites, in the structure's order.", "The formation energy is relative to hcp Y (ferromagnetic in r²SCAN, unlike the real metal; the moments lower that metal by about 40 meV per Y atom), hcp Ru and diamond Ge.", "Our list of phases has no other structure of this formula, so none was compared."], "structure": {"cell": {"a": 8.995}, "sites": [["Y", "6c", 0.25, 0, 0.5], ["Ru", "8e", 0.25, 0.25, 0.25], ["Ge", "2a", 0, 0, 0], ["Ge", "24k", 0, 0.1462, 0.297]], "relaxed_in": "r²SCAN", "before_relaxation": {"source": "a calculated one from the Materials Project", "space_group": "Pm-3n", "cell": {"a": 9.008}, "sites": [["Y", "6c", 0.25, 0, 0.5], ["Ru", "8e", 0.25, 0.25, 0.25], ["Ge", "2a", 0, 0, 0], ["Ge", "24k", 0, 0.1497, 0.3066]]}}, "values": {"formation_energy_eV_per_atom": -0.424, "energy_above_hull_meV_per_atom": 62, "cohesive_energy_eV_per_atom": 4.82, "band_gap_eV": 0.0, "states_at_fermi_level_per_eV_per_atom": 0.31, "unenhanced_sommerfeld_coefficient_mJ_per_K2_per_mol_of_atoms": 0.73, "density_g_per_cm3": 7.37, "volume_Å3_per_atom": 18.2, "magnetic_order": "none", "dimensions_of_bonding": 3, "is_polar": false, "nearest_neighbours_Å": {"Ru–Ge": 2.47, "Ge–Ge": 2.63, "Y–Ru": 3.18}, "neighbours": {"Y": "4 Ru at 3.18 Å and 12 Ge (8 at 3.18 and 4 at 3.21 Å)", "Ru": "6 Ge at 2.47 Å and 3 Y at 3.18 Å", "Ge1": "12 Ge at 2.98 Å [icosahedron]", "Ge2": "2 Ru at 2.47 Å, 8 Ge (1 at 2.63 and 7 at 2.98 to 3.27 Å) and 3 Y (2 at 3.18 and 1 at 3.21 Å)"}, "lowest_mixture_of_other_formulas": [{"formula": "Y2Ru3Ge5", "space_group": "Ibam", "share_of_atoms": 0.667, "formation_energy_eV_per_atom": -0.677, "structure_is_from": "the Materials Project"}, {"formula": "Ge", "share_of_atoms": 0.289}, {"formula": "Y3Ge5", "space_group": "Fdd2", "share_of_atoms": 0.044, "formation_energy_eV_per_atom": -0.774, "structure_is_from": "the Materials Project"}], "energy_above_that_mixture_meV_per_atom": 62}, "measured": ["Measured: Sommerfeld coefficient 0.354 mJ/(K²·mol of atoms) (cubic Pm3n, single crystal, heat capacity).", "Measured: band gap 0 eV (cubic Pm3n, a metal, no gap)."], "notes_on_the_results": {"notes": ["The relaxed crystal is itself among the listed phases, one from the Materials Project, and the Materials Project or the COD lists a sample in its space group.", "No lower state came from starting with parallel spins."]}, "run_times": {"relaxation_and_ground_state": ["The learned potential PET-MAD, first guess at the structure, which DFT may not use (40 atoms): 9 s on 4 vCPUs (Intel Xeon).", "r²SCAN single point, 3 runs (40 atoms, spin-polarised): from 16 s (3×3×3 k-mesh) to 21 s (54 k-points, light settings) on 16 vCPUs (AMD EPYC), summing to 54 s.", "r²SCAN single point (40 atoms, 54 k-points, light settings): 23 s on 4 vCPUs (AMD EPYC).", "r²SCAN relaxation, 2 runs (40 atoms): 18 s (128 k-points, 2 steps) and 23 s (54 k-points, 5 steps) on 16 vCPUs (AMD EPYC).", "r²SCAN single point with band energies (40 atoms, 54 k-points, bands at 36 k-points): 30 s on 16 vCPUs (AMD EPYC).", "Together these used 35 vCPU-minutes."]}}